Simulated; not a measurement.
{"formula": "RbAc2NpO6(O2)", "space_group": "P2/m", "property": "relaxed structure and formation energy", "method": {"name": "r²SCAN", "program": "dft", "known_error": "On compounds of Pa to Cm in our tests, with or without rVV10, it missed over 50 measured formation enthalpies by 0.07 to 0.08 eV per atom and 147 volumes by 2.2% on average."}, "notes": ["A learned potential took the relaxation's first steps, and DFT finished it. No distortion of lower symmetry was looked for, except any that an order of spins or orbitals brings, so the crystal may be unstable against one.", "The values with spin–orbit coupling rest on a further run, with no atom moved. All the others leave it out. With Pa to Cm we haven't tested the coupling's effect on the formation energy against measurement, and it can differ much between functionals and between programs.", "The hull is built from a list of measured and predicted phases of these elements, in the same method. Most of those were relaxed by a learned potential and then loosely by DFT, which in a few left the potential's cell as it was.", "In our tests the cohesive energies of Th to Cm missed by up to 1 eV per atom.", "A label such as O1 counts that element's sites, in the structure's order.", "The formation energy is relative to bcc Rb, fcc Ac, α-Np and O₂ molecules.", "Our list of phases has no other structure of this formula, so none was compared.", "Actinium and neptunium have no stable isotopes, so this crystal is radioactive.", "Where empty 5f levels set the gap, that in r²SCAN can be far narrower than a hybrid functional's, and we haven't tested it against measurement."], "caution": "Some of these results are doubtful; see the notes after them.", "values": {"formation_energy_eV_per_atom": -2.798, "energy_above_hull_meV_per_atom": 81, "cohesive_energy_eV_per_atom": 5.7, "band_gap_eV": 0.68, "gap_is_direct": true, "least_direct_gap_eV": 0.68, "density_g_per_cm3": 7.36, "volume_Å3_per_atom": 17.01, "magnetic_order": "none", "formation_energy_with_spin_orbit_eV_per_atom": -2.825, "band_gap_with_spin_orbit_eV": 0.6, "least_direct_gap_with_spin_orbit_eV": 0.6, "dimensions_of_bonding": 3, "is_polar": false, "nearest_neighbours_Å": {"O–O": 1.5, "Np–O": 2.04, "Ac–O": 2.49, "Rb–O": 2.97}, "neighbours": {"Rb": "8 O (2 at 2.97, 2 at 3.00 and 4 at 3.08 Å) [2 more O at 3.67 Å]", "Ac": "8 O at 2.49 to 2.65 Å", "Np": "6 O (2 at 2.04 and 4 at 2.05 Å) [NpO₆ octahedron, angles 78 to 102°]", "O1": "1 O at 1.50 Å, 2 Ac at 2.54 Å and 2 Rb at 2.97 and 3.00 Å", "O2": "1 Np at 2.04 Å and 2 Ac at 2.49 Å", "O3": "1 Np at 2.05 Å, 2 Ac at 2.61 and 2.65 Å and 1 Rb at 3.08 Å"}, "shortest_distances_of_other_pairs_Å": {"Ac–Np": 3.8, "Ac–Ac": 3.88}, "lowest_mixture_of_other_formulas": [{"formula": "Ac6NpO12", "space_group": "R-3", "share_of_atoms": 0.528, "formation_energy_eV_per_atom": -3.617, "structure_is_from": "Alexandria"}, {"formula": "Rb2NpO4", "space_group": "I4/mmm", "share_of_atoms": 0.194, "formation_energy_eV_per_atom": -2.708, "structure_is_from": "the Materials Project"}, {"formula": "Rb2Np2O7", "space_group": "Imma", "share_of_atoms": 0.153, "formation_energy_eV_per_atom": -2.879, "structure_is_by_analogy": true}, {"formula": "O2", "space_group": "C2/m", "share_of_atoms": 0.125, "formation_energy_eV_per_atom": -0.028, "structure_is_from": "the Materials Project"}], "energy_above_that_mixture_meV_per_atom": 81}, "structure": {"cell": {"a": 4.262, "b": 8.734, "c": 5.53, "beta": 97.37}, "sites": [["Rb", "1a", 0, 0, 0], ["Ac", "2l", 0.5, 0.2779, 0.5], ["Np", "1b", 0, 0.5, 0], ["O", "2m", 0.4308, 0, 0.6185], ["O", "2n", 0.424, 0.5, 0.2168], ["O", "4o", 0.0509, 0.3199, 0.7716]], "relaxed_in": "r²SCAN", "before_relaxation": {"source": "a calculated one from the Alexandria database", "space_group": "P2/m", "cell": {"a": 4.309, "b": 8.751, "c": 5.572, "beta": 97.54}, "sites": [["Rb", "1a", 0, 0, 0], ["Ac", "2l", 0.5, 0.2785, 0.5], ["Np", "1b", 0, 0.5, 0], ["O", "2m", 0.4423, 0, 0.6233], ["O", "2n", 0.4241, 0.5, 0.2176], ["O", "4o", 0.0517, 0.3197, 0.7704]]}}, "notes_on_the_results": {"notes": ["With a gap as narrow as this crystal's, r²SCAN can put the wrong valley lowest, as it does in Ge.", "Through its 8 O, Ac shares edges with 4 Ac and 2 Np, and corners with 2 Np. Through its 6 O, Np shares edges with 4 Ac, and corners with 4 Ac. That count leaves out Rb.", "No moments survive from a start with parallel spins.", "The band gap is direct, at the zone-boundary point k = (0.5, 0, 0). Here k is in the reciprocal axes of the conventional cell.", "Spin–orbit coupling changes the gap by at most a third, and on average narrows the direct gaps by under a third of the least one, so the bands are taken not to be inverted by it."]}, "run_times": {"relaxation_and_ground_state": ["The learned potential PET-OMat, first guess at the structure, which DFT may not use (12 atoms): 8 s on 4 vCPUs (Intel Xeon).", "r²SCAN single point, 3 runs (12 atoms): from 25 s (60 k-points) to 55 s (48 k-points, spin-polarised) on 4 vCPUs (Intel Xeon), summing to 2.2 min.", "r²SCAN single point, 2 runs (12 atoms): 19 s (256 k-points) and 53 s (48 k-points, spin-polarised) on 16 vCPUs (Intel Xeon).", "r²SCAN relaxation (12 atoms, 84 k-points, 8 steps): 70 s on 16 vCPUs (Intel Xeon).", "r²SCAN single point with band energies (12 atoms, 120 k-points, bands at 199 k-points): 21 s on 16 vCPUs (Intel Xeon).", "r²SCAN single point with band energies (12 atoms, 120 k-points, bands at 17 k-points): 46 s on 4 vCPUs (Intel Xeon).", "r²SCAN+SOC single point with band energies, 2 runs (12 atoms, 60 k-points): 69 s (bands at 12 k-points) and 5.7 min (with a search for the band edges over many further k-points) on 16 vCPUs (Intel Xeon).", "Together these used 2.8 vCPU-hours."]}}